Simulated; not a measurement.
{"formula": "Ca4NpN4", "space_group": "C2/m", "property": "Bader charges", "method": {"name": "r²SCAN, with Bader's analysis of the density", "program": "our DFT code", "known_error": "In our tests on over 100 crystals, our DFT code's and VASP's mean charges of an element differed by 0.01 e in the median, and by about 0.3 e at most, in perchlorates, where our DFT code's match a calculation with all the electrons."}, "notes": ["Sites are numbered by element in the order of the structure's list, and are given only where an element's atoms differ by 0.05 e or more.", "A Bader charge is not an oxidation state: in a salt it's usually smaller, and in an alloy it also counts how the atoms share the space.", "Our own script averages the atoms' charges, and gives any maximum of the density on a bond between two like atoms of a non-metal or metalloid to those atoms.", "The values leave out spin–orbit coupling.", "The remaining notes are on the crystal's structure and ground state.", "A partly filled 5f shell has several states in r²SCAN, and a calculation can end in one that is up to 0.1 eV per atom above the lowest, with another gap and another ranking of the magnetic orders.", "The ground state's moments on neptunium are the spins alone, without the orbital moments that spin–orbit coupling brings. The real moments on neptunium, and their order, may be quite different, or they may vanish.", "r²SCAN puts the filled 5f levels of neptunium too high and the empty ones too low, so the real gap may be much wider than r²SCAN's.", "r²SCAN can choose the wrong magnetic order, or give one to a crystal that really has none."], "caution": "The crystal's structure or ground state is in some doubt; see the notes after the results.", "structure": {"cell": {"a": 11.698, "b": 3.53, "c": 8.628, "beta": 121.26}, "sites": [["Ca", "4i", 0.2021, 0, 0.8082], ["Ca", "4i", 0.3899, 0, 0.61], ["Np", "2a", 0, 0, 0], ["N", "4i", 0.1796, 0, 0.2666], ["N", "4i", 0.4158, 0, 0.0865]], "relaxed_in": "r²SCAN", "starting_structure": "a calculated one from the Alexandria database"}, "values": {"mean_charges_e": {"Ca": 1.35, "Np": 2.21, "N": -1.74}, "charges_of_unlike_sites_e": {"Ca1": 1.4, "Ca2": 1.3, "N1": -1.76, "N2": -1.71}, "mean_basin_volumes_Å3": {"Ca": 14.4, "Np": 15.9, "N": 17.0}, "electrons_outside_the_atoms_per_formula_unit": 0.65}, "ground_state": {"method": "r²SCAN", "program": "our DFT code", "energy_above_hull_meV_per_atom": 24, "magnetic_order": "antiferromagnetic"}, "notes_on_the_results": {"notes": ["The density has maxima away from the nuclei, whose 0.65 electrons per formula unit belong to no atom.", "The basins leave out 7% of the cell, where the density is under 0.001 electrons per bohr³ or belongs to no atom.", "The remaining notes are on the crystal's structure and ground state.", "The ground state's band edges weren't searched for again with spin–orbit coupling, so its gap with that may be too wide."]}, "run_times": {"this_property": ["Our DFT code, r²SCAN single point with Bader charges (36 atoms, 80 k-points, spin-polarised): 4.3 min on 16 vCPUs (Intel Xeon)."]}}